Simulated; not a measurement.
{"material": "A free film of tetragonal (P4₂/nmc) Hf0.5Zr0.5O2 with (100) faces, 3 layers of cations thick, at its crystal's own lattice, bare", "series": ["A free film of tetragonal (P4₂/nmc) Hf0.5Zr0.5O2 with (100) faces, at its crystal's own lattice, bare. What changes is the thickness.", "A free film of a compound in the phase tetragonal (P4₂/nmc) with (100) faces, 3 layers of cations thick, at its crystal's own lattice, bare. What changes is the compound.", "A free film of Hf0.5Zr0.5O2 with faces that come from the fluorite cube's {110}, 3 layers of cations thick, at its crystal's own lattice, bare. What changes is the phase and its face."], "method": "Plane-wave PAW DFT in VASP 6.6.1, with static nuclei and a 600 eV cutoff, on a neutral periodic film of Hf3Zr3O12 with 14 Å of vacuum and a dipole correction. It was cut from the crystal's r²SCAN+rVV10 structure (indexed on a cell of 3.580, 3.580 and 5.181 Å at 90.0°, 90.0° and 90.0°), with a face of 5.181 × 7.160 Å at 90.0°. Hf and Zr fill alternate planes, which cross the film. Energies are on a 2×1 k-mesh that is shifted off Γ. Levels are on a 2×2 one with Γ, which can miss a band's edge, and so are HSE06's energies, as differences from r²SCAN+rVV10's. One-shot HSE06 is HSE06's energy and levels on r²SCAN+rVV10's orbitals, without self-consistency. There is no vibrational energy, substrate or electrode. The learned potential PET-MAD, with an electrostatic term of ours, relaxed 237 arrangements of a face on 1 cut between the layers of cations, with the inside held, and then 16 whole films. It also relaxed 12 starts made from the forms that like films take at another thickness or strain, in a smaller cell or in a like compound, or from its own with Hf and Zr exchanged. This film comes from such a start. With steps from PET-MAD, r²SCAN+rVV10 relaxed 12 structures, and this is the lowest. The others ended +0.39, +0.40, +0.40, +0.40, +0.40, +0.40, +0.40, +0.41, +0.41, +0.41 and +0.55 eV from it. One that only DFT keeps may have little or no barrier against leaving its phase. No larger cell was searched, and no other phase unless this film or a like one fell into it. Every atom was free, with no symmetry. The other functionals' values are single points on that structure and on its crystal's. By our own marks, a film keeps its phase if at most a twentieth of its middle layers' bonds break, as few are new, and as vectors they lie within 0.3 Å of the crystal's on average, and keep 40% of the differences between their lengths. A bond that moves by over 1.2 Å counts as broken.", "known_errors": ["r²SCAN+rVV10's bare surface energies, as means over Wulff shapes, against 17 measured on oxides, nearly all by calorimetry on powders: 28% off on average (our mark is 25%), and 7 are too large in size; the changes between them are 79% off (mark 50%), and 37 of 49 go the right way. This missed our marks. The measurements disagree too: monoclinic ZrO2 has 3.45 J/m² by its heat of solution (Radha et al., 2009), and 1.93 by that of adsorbing water (Drazin and Castro, 2015).", "r²SCAN+rVV10's shifts of the outer atoms, against 18 from diffraction on TiO2, Al2O3, MgO and ZnO: 64% off on average (our mark is 40%), and 12 are too large in size; 16 of 18 have the right sign. This missed our marks.", "The crystals' ionisation energies in HSE06, one-shot or self-consistent, against 9 from photoemission on oxides and GaN: 7% off on average (our mark is 10%), and 3 are too large in size; the changes between them are 71% off (mark 50%), and 24 of 27 go the right way. This missed our marks.", "A search with twice the effort, from another seed, found a lower form, by over 0.02 J/m², in 0 of 40 bare films that keep their phase. The largest gain was 0.00 J/m², or 0% of their mean surface energy.", "The records give the forms so found, but a film with no such start may have missed as much.", "In PBEsol, Quantum ESPRESSO's energies for each area differ from VASP's by 1.1% on average, in 82 of our bare films.", "On average over the 306 of our bare Hf0.5Zr0.5O2 films that had both, one-shot HSE06 differs from self-consistent HSE06 by 0.2% in the energy for each area, +0.05 eV (+0.6%) in the ionisation energy and +0.13 eV (+2.4%) in the gap."], "doubts": ["Some of these results are doubtful; see the notes after them."], "thickness_at_the_crystal's_density_nm": 0.54, "r²SCAN+rVV10_phase": "Of the 16 bonds that its middle has as cut, it has broken 7, and it has made 0 new. As vectors they lie 1.10 Å from the crystal's, and have -48% of the differences between their lengths. The coordination there is 5.0. So it has left its phase, as it was cut.", "energies": {"about": "The film's energy over that of its crystal, for the area of its two faces, so it's their mean.", "excess_energy_J_per_m2": {"r²SCAN+rVV10": 1.641, "r²SCAN": 1.388, "PBEsol": 1.319, "LDA": 1.625, "one-shot HSE06": 1.237, "HSE06": 1.238, "spread_as_percent_of_the_main_value": 25}, "the_compound's_usual_phase": "monoclinic (P2₁/c)", "the_film's_energy_over_that_phase's_crystal_meV_per_cation": {"r²SCAN+rVV10": 1361.2, "r²SCAN": 1185.1, "PBEsol": 1124.9, "LDA": 1338.3, "one-shot HSE06": 1080.1, "HSE06": 1079.4}, "its_own_crystal's_part_of_that_meV_per_cation": {"r²SCAN+rVV10": 94.5, "r²SCAN": 113.7, "PBEsol": 106.7, "LDA": 84.5, "one-shot HSE06": 125.5, "HSE06": 124.3}}, "r²SCAN+rVV10_stress": {"about": "The film's stress beyond its crystal's, as the mean of its two faces. It's positive where a face would shrink, and x is along the cell's first axis.", "excess_stress_N_per_m": {"xx": 0.24, "yy": 3.36, "xy": -0.5}}, "levels_eV": {"the_top's_vacuum_over_the_bottom's": {"r²SCAN+rVV10": 0.43, "r²SCAN": 0.43, "PBEsol": 0.41, "LDA": 0.41, "HSE06": 0.47}, "about_the_edges": "Against the vacuum beside each face. The film's own edges are its last filled and first empty levels, wherever in the film they lie.", "the_film's_own_edges": {"r²SCAN+rVV10": {"top": {"ionisation_energy": 7.84, "electron_affinity": 3.26}, "bottom": {"ionisation_energy": 7.41, "electron_affinity": 2.83}, "gap": 4.58}, "one-shot HSE06": {"top": {"ionisation_energy": 8.58, "electron_affinity": 2.81}, "bottom": {"ionisation_energy": 8.14, "electron_affinity": 2.38}, "gap": 5.76}, "HSE06": {"top": {"ionisation_energy": 8.58, "electron_affinity": 2.94}, "bottom": {"ionisation_energy": 8.11, "electron_affinity": 2.47}, "gap": 5.64}}}, "r²SCAN+rVV10_structure": {"about": "Coordinations are Hoppe's effective ones, with their weighted bond lengths. An anion's charge is Bader's, with its hydrogens'. A face's anions are those down to 1.2 Å under its outer layer of cations.", "space_group_within_0.05_A": "P1", "its_cut_leaves_two_like_faces": true, "the_crystal": {"coordination": 6.7, "bond_A": 2.15, "bader_charge_e": 2.68, "anions": ["8 O on 4 cations at 2.22 Å, -1.34 e"]}, "layers_of_cations_from_the_top": {"coordination": [4.7, 5.0, 4.4], "bond_A": [2.058, 2.072, 2.022], "bader_charge_e": [2.58, 2.62, 2.58]}, "spacings_between_them_A": [1.613, 1.699], "their_changes_from_the_crystal's_percent": [-9.9, -5.1], "each_face's_anions_and_any_foreign_ones_inside": {"top": ["3 O on 2 cations at 1.96 Å, -1.23 e", "1 O on 3 cations at 2.14 Å, -1.34 e"], "bottom": ["3 O on 2 cations at 1.97 Å, -1.24 e", "1 O on 3 cations at 2.12 Å, -1.33 e"]}, "cell_A": [[5.181, 0.0, 0.0], [0.0, 7.16, 0.0], [0.0, 0.0, 19.2]], "fractional_positions": {"O": "0.4082 0.2280 0.6351; 0.8649 0.9200 0.6124; 0.3548 0.7260 0.6019; 0.8596 0.5177 0.5840; 0.6573 0.2141 0.5146; 0.2115 0.0096 0.4984; 0.2727 0.4958 0.4963; 0.6677 0.8255 0.4890; 0.8455 0.4902 0.4172; 0.3292 0.2614 0.3901; 0.8398 0.0911 0.3876; 0.3986 0.7702 0.3649", "Zr": "0.5178 0.9955 0.5845; 0.0055 0.7487 0.5425; 0.4796 0.5263 0.4063", "Hf": "0.4978 0.4512 0.5830; 0.9960 0.2505 0.4570; 0.5004 0.9994 0.4162"}}, "notes_on_the_results": {"doubts": ["This film has left the phase that it was cut from, so its values are those of the lowest form that was found, and its energy for each area isn't that phase's surface energy. "]}, "run_times": ["a crystal's r²SCAN+rVV10 relaxation in VASP, with steps from PET-MAD, 6 runs (12 to 24 atoms): 246 to 776 s each on 16 vCPUs (AMD EPYC, Intel Xeon).", "a search of the faces with the learned potential PET-MAD, 2 runs (18 atoms): 102 to 172 s each on 16 vCPUs (AMD EPYC).", "a film's r²SCAN+rVV10 relaxation in VASP, with steps from PET-MAD, 15 runs (18 atoms): 132 to 2,150 s each on 8 vCPUs (AMD EPYC, Intel Xeon).", "relaxations with the learned potential PET-MAD, 3 runs (18 atoms): 45 to 61 s each on 8 vCPUs (AMD EPYC).", "a film's single points in VASP, in r²SCAN+rVV10, r²SCAN, PBEsol and the LDA, with Bader's charges by critic2 (18 atoms): 316 s on 8 vCPUs (AMD EPYC).", "a film's one-shot HSE06 single point in VASP, after one in r²SCAN+rVV10 (18 atoms): 182 s on 16 vCPUs (Intel Xeon).", "a film's HSE06 single point in VASP, after one in r²SCAN+rVV10 (18 atoms): 728 s on 16 vCPUs (Intel Xeon).", "a crystal's single points in VASP, in r²SCAN+rVV10, r²SCAN, PBEsol and the LDA, with Bader's charges by critic2 (12 atoms): 167 s on 8 vCPUs (AMD EPYC).", "a crystal's one-shot HSE06 single point in VASP, after one in r²SCAN+rVV10, 3 runs (12 atoms): 121 to 210 s each on 8 vCPUs (AMD EPYC, Intel Xeon).", "a crystal's HSE06 single point in VASP, after one in r²SCAN+rVV10, 3 runs (12 atoms): 929 to 1,375 s each on 32 vCPUs (AMD EPYC).", "a crystal's single points in VASP, in r²SCAN+rVV10, r²SCAN, PBEsol and the LDA, with Bader's charges by critic2, 2 runs (12 atoms): 173 to 322 s each on 16 vCPUs (AMD EPYC)."]}